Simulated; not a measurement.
{"series": "Rh(cod)(Cp)* + O* → Rh(cyclo[CCHCHCHCH])(cod)* + OH* (cod is 1,5-cyclooctadiene, C8H12) (Cp is cyclopentadienyl, C5H5) on Rh(111)", "what_changes": "the layer that covers the face", "about": "These values are gathered from the members' own records, and the series may have further members that aren't given here. A pair of members is compared in the methods that have both. The methods disagree on it if two put it in opposite orders, each by more than any stated margin, and it's otherwise too close to tell if one is within that margin. Signs are counted likewise. A percentage is null where the mean size is within the margin. Agreement between methods doesn't show that they're right.", "quantities": [{"quantity": "the top above the reactants, in eV", "methods_and_checks": ["Plane-wave PAW DFT. rev-vdW-DF2 made the structures and vibrations, from starts that learned potentials proposed, and r²SCAN+rVV10, optB88-vdW and RPBE are single points on those structures. optB88-vdW is close kin to rev-vdW-DF2, so their agreement shows little. RPBE has no dispersion, so it binds large fragments too weakly, to the slab and to each other. A star marks what is adsorbed. Energies are electronic, with no zero-point energy unless they say so. PET-MAD ran with D3 dispersion. A covered cell keeps its whole layer, and no barrier to getting through that is counted. Against 15 barriers of small molecules on Ru, Rh, Ir and NiAl, derived from measurements (three are those of functionals that match molecular beams, one of them RPBE), the mean absolute error was 0.41 eV (46% of the mean size) in rev-vdW-DF2, 0.50 (55%) in r²SCAN+rVV10, 0.35 (39%) in optB88-vdW and 0.16 (18%) in RPBE. On average rev-vdW-DF2 put the 7 from the gas 0.56 eV (77%) too low, the 5 splittings on the surface 0.29 eV (31%) too low and the 3 recombinations 0.28 eV (22%) too high. In rev-vdW-DF2, 29 differences between them of over 0.2 eV (0.87 on average) were 58% off, and 86% had the right sign. So rev-vdW-DF2 missed our pass mark (0.2 eV and 25%, with differences under 50% off and 85% right in sign). RPBE met it. Trends between faces are barely tested. No measured case had a halogen, a precursor or a large ligand, or was on Mo or a silicide. That check is of clean faces. Among spectators only two values were checked, water's binding among O on Ru and CO's barrier to burning among O on Rh (with 0.44 of a layer, against the measured 0.5), and the mean absolute error was 0.18 eV (20% of the mean size) in rev-vdW-DF2, 0.33 (37%) in r²SCAN+rVV10, 0.18 (21%) in optB88-vdW and 0.27 (30%) in RPBE. These are too few for a pass."], "members": [{"member": "none", "rev-vdW-DF2": 1.17, "r²SCAN+rVV10": 1.23, "optB88-vdW": 1.18, "RPBE": 1.22}, {"member": "O*, 8 in the cell, or 5.1 a nm²", "note": "Its own record lists doubts.", "rev-vdW-DF2": 1.3, "r²SCAN+rVV10": 1.5, "optB88-vdW": 1.17, "RPBE": 1.14}, {"member": "O*, 12 in the cell, or 7.6 a nm²", "note": "Its own record lists doubts. ", "rev-vdW-DF2": 0.63, "r²SCAN+rVV10": 0.71, "optB88-vdW": 0.68, "RPBE": 0.82}], "agreement": {"margin": 0.05, "all methods but RPBE": {"on_each_member's_sign": {"agree": 3, "disagree": 0}, "on_each_pair's_order": {"agree": 2, "disagree": 0, "too_close_to_tell": 1}}, "all methods": {"on_each_member's_sign": {"agree": 3, "disagree": 0}, "on_each_pair's_order": {"agree": 2, "disagree": 1}}, "r²SCAN+rVV10 against rev-vdW-DF2": {"on_each_member's_sign": {"agree": 3, "disagree": 0}, "on_each_pair's_order": {"agree": 3, "disagree": 0}, "mean_difference": 0.113, "mean_absolute_difference_as_percent_of_the_mean_size": 11.0, "mean_absolute_difference_in_changes_between_members_as_percent_of_their_mean_size": 20.9}, "optB88-vdW against rev-vdW-DF2": {"on_each_member's_sign": {"agree": 3, "disagree": 0}, "on_each_pair's_order": {"agree": 2, "disagree": 0, "too_close_to_tell": 1}, "mean_difference": -0.0233, "mean_absolute_difference_as_percent_of_the_mean_size": 6.1, "mean_absolute_difference_in_changes_between_members_as_percent_of_their_mean_size": 26.9}, "RPBE against rev-vdW-DF2": {"on_each_member's_sign": {"agree": 3, "disagree": 0}, "on_each_pair's_order": {"agree": 2, "disagree": 1}, "mean_difference": 0.0267, "mean_absolute_difference_as_percent_of_the_mean_size": 12.9, "mean_absolute_difference_in_changes_between_members_as_percent_of_their_mean_size": 52.2}}}]}